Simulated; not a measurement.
{"formula": "Na2YIrO6", "space_group": "P2_1/c", "property": "electric field gradients and quadrupole couplings", "method": {"name": "r²SCAN", "program": "dft", "known_error": "These runs use the DFT code's usual PAW data, as the ground state did."}, "notes": ["The gradients are for atoms at rest. Vzz is the tensor's principal value of largest size. A coupling is the size of eQVzz/h, for the isotope's tabulated quadrupole moment Q (Stone, IAEA, INDC(NDS)-0833, 2021). A site's number counts its element's sites in the structure's order.", "Spin–orbit coupling is left out, which can move the gradients at and beside Ir. In our tests it moved some heavy elements' by next to nothing, and Bi's in Bi₂Se₃ by over half.", "The gradients are those of the magnetic state, whose order, uneven filling of the orbitals or slight distortion can give a site a gradient or an asymmetry that the structure's symmetry forbids. Where it makes a site's atoms differ, the largest is given. An NQR line leaves out the hyperfine field of that order, which would split it.", "The gradient at Ir depends on how its open d shell is filled, which spin–orbit coupling, left out here, can change. In our tests on four salts of Fe with nearly degenerate d orbitals, the splittings were mostly 1.6 to 3 times too large.", "The remaining notes are on the crystal's structure and ground state.", "Without a U, r²SCAN can turn an insulating oxide or halide with moments into a metal.", "The magnetic orders were compared without spin–orbit coupling, which is strong on Ir, and can change which is lowest.", "r²SCAN can give a metal moments that are too large, or that the real one lacks, and can choose the wrong order."], "caution": "Some of these results are doubtful; see the notes after them.", "values": {"sites": {"Na": {"Vzz_1e21_V_per_m2": -0.68, "asymmetry": 0.09, "isotope": "23Na", "quadrupole_coupling_size_MHz": 1.71, "highest_NQR_line_MHz": 0.855}, "Y": {"Vzz_1e21_V_per_m2": 1.91, "asymmetry": 0.68}, "Ir": {"Vzz_1e21_V_per_m2": -6.35, "asymmetry": 0.97, "Vzz_axis": "at 36° to its shortest bond (to O)", "isotope": "191Ir", "quadrupole_coupling_size_MHz": 125, "highest_NQR_line_MHz": 71.8}, "O1": {"Vzz_1e21_V_per_m2": 6.12, "asymmetry": 0.5, "isotope": "17O", "quadrupole_coupling_size_MHz": 3.79, "highest_NQR_line_MHz": 1.09}, "O2": {"Vzz_1e21_V_per_m2": 5.78, "asymmetry": 0.25, "isotope": "17O", "quadrupole_coupling_size_MHz": 3.58, "highest_NQR_line_MHz": 1.06}, "O3": {"Vzz_1e21_V_per_m2": 5.9, "asymmetry": 0.27, "isotope": "17O", "quadrupole_coupling_size_MHz": 3.65, "highest_NQR_line_MHz": 1.08}}}, "structure": {"cell": {"a": 5.556, "b": 5.684, "c": 9.669, "beta": 124.7}, "sites": [["Na", "4e", 0.2605, 0.043, 0.7498], ["Y", "2a", 0, 0, 0], ["Ir", "2d", 0.5, 0, 0.5], ["O", "4e", 0.1801, 0.0276, 0.272], ["O", "4e", 0.2702, 0.6844, 0.0453], ["O", "4e", 0.3725, 0.2253, 0.0504]], "relaxed_in": "r²SCAN", "starting_structure": "a calculated one from the Alexandria database"}, "ground_state": {"method": "r²SCAN", "program": "dft", "energy_above_hull_meV_per_atom": 48, "magnetic_order": "antiferromagnetic"}, "notes_on_the_results": {"notes": ["By Löwdin's projections in the DFT code, Ir's d orbitals hold 6.42 electrons, and dxy + dx²−y² − (dxz + dyz)/2 − dz² is −0.04, with z along the axis of Vzz. These counts move charge from anions to cations, so they compare only between sites with like neighbours, and to about 0.03 electron. A positive imbalance makes Vzz more positive, but uneven p orbitals, which aren't counted, often outweigh it.", "The gradient at Ir is less sure than the known error says.", "At Na, Y, O1, O2 and O3, a coarser mesh of k-points may change the gradient by up to a quarter, or by 0.04 × 10²¹ V/m² where it is small.", "Where the asymmetry is near 1, Vzz's sign and axis say little."]}, "run_times": {"this_property": ["r²SCAN single point with electric field gradients (40 atoms, 224 k-points, spin-polarised): 3.2 min on 16 vCPUs (Intel Xeon).", "r²SCAN single point with electric field gradients on a coarser k-mesh as a check (40 atoms, 120 k-points, spin-polarised): 59 s on 16 vCPUs (Intel Xeon).", "r²SCAN single point (40 atoms, 200 k-points, spin-polarised): 2.3 min on 16 vCPUs (Intel Xeon).", "Together these used 1.7 vCPU-hours."]}}